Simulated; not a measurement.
{"formula": "Zr2Co2Ir2ZnIn", "space_group": "P-4m2", "property": "orbital make-up of the electronic states", "method": {"name": "r²SCAN, with Löwdin's projections of the states", "program": "our DFT code", "known_error": "In our tests on 61 crystals, our DFT code and VASP agreed within 0.05 eV on a centre and 1 point on a share nine times in ten, but another choice of orbitals often changes a share by 10 to 60% of itself, and typically moves a centre by 0.1 eV, or by 0.3 for an early metal's d and 0.7 for a metal's p."}, "notes": ["Our DFT code projects the states on free atoms' orbitals, made orthogonal by Löwdin's method, and our own script averages over energy, so counts and shares are approximate.", "A shell's centre is the mean energy of the middle 80% of its filled states, over all its element's atoms, and its marks are the means around their 10% and 90% points. Its count includes its share of the bonds, so a formally empty shell has one too.", "In our tests against measurement (in arXiv:1505.05245 and arXiv:2007.11150), r²SCAN put the d states of Zn and Cd 1.6 to 3.2 eV too high.", "Energies are from the Fermi level, and states are counted down to −12 eV, or −17 for Zr 4d, Zn 3d, In 5s and In 5p. A shell may have gaps between its marks, so its centre is a mean and needn't be a level. Weight in a distant band can pull a mark far out, and the centre too.", "Densities of states are of both spins, and are converged to about 5%, except beside narrow peaks and in dips. Those at the Fermi level are averaged over about 0.1 eV, so beside a steep edge they take in its tail.", "The rest of the states lies in shells that aren't named, such as most elements' outer s, or in no orbital, as between the atoms. Most metals' empty p shells aren't projected on, so their neighbours' counts and shares take in part of that weight.", "These states are calculated without spin–orbit coupling, which would split In 5p and Ir 5d.", "The remaining notes are on the crystal's structure and ground state.", "r²SCAN puts the magnetic metals Cr, Fe and Co too low in energy beside many of their compounds, so one that has been made can seem unstable, most of all where that element is among its competing phases.", "r²SCAN can give a metal moments that are too large, or that the real one lacks, and can choose the wrong order."], "structure": {"cell": {"a": 4.477, "c": 6.299}, "sites": [["Zr", "1a", 0, 0, 0], ["Zr", "1c", 0.5, 0.5, 0.5], ["Co", "2g", 0, 0.5, 0.2403], ["Ir", "2g", 0, 0.5, 0.7573], ["Zn", "1b", 0.5, 0.5, 0], ["In", "1d", 0, 0, 0.5]], "relaxed_in": "r²SCAN", "starting_structure": "a calculated one from the Open Quantum Materials Database"}, "values": {"filled_shells": {"Zr 4d": {"electrons_per_atom": 3.2, "centre_eV": -2.67, "lower_mark_eV": -5.4, "upper_mark_eV": -0.6}, "Co 3d": {"electrons_per_atom": 7.9, "centre_eV": -1.82, "lower_mark_eV": -3.4, "upper_mark_eV": -0.7}, "Ir 5d": {"electrons_per_atom": 8.1, "centre_eV": -2.76, "lower_mark_eV": -4.5, "upper_mark_eV": -1.2}, "Zn 3d": {"electrons_per_atom": 10.0, "centre_eV": -6.83, "lower_mark_eV": -6.9, "upper_mark_eV": -6.4}, "In 5s": {"electrons_per_atom": 1.1, "centre_eV": -6.78, "lower_mark_eV": -8.4, "upper_mark_eV": -2.0}, "In 5p": {"electrons_per_atom": 2.5, "centre_eV": -3.38, "lower_mark_eV": -5.7, "upper_mark_eV": -0.5}}, "states_at_the_fermi_level_per_eV_per_atom": 0.28, "mean_states_per_eV_per_atom_in_ranges_from_the_fermi_level": {"−1.5 to 0 eV": 1.02, "−0.3 to 0 eV": 0.39, "0 to 0.3 eV": 0.27, "0 to 1.5 eV": 0.31}, "shares_at_the_fermi_level_percent": {"Zr 4d": 30, "Co 3d": 21, "Ir 5d": 20, "In 5p": 9, "In 5s": 1, "the rest": 20}, "states_at_the_fermi_level_per_eV_per_atom_of_its_element": {"Zr 4d": 0.33, "Co 3d": 0.24, "Ir 5d": 0.22, "Zn 3d": 0.009, "In 5s": 0.022, "In 5p": 0.19}}, "ground_state": {"method": "r²SCAN", "program": "our DFT code", "energy_above_hull_meV_per_atom": 65, "magnetic_order": "antiferromagnetic"}, "notes_on_the_results": {"notes": ["Within 1.5 eV of the Fermi level the density of states, per eV and atom and averaged over about 0.1 eV, is highest (1.62) at −1.10 eV. Within 1.5 eV of the Fermi level it is lowest (0.17) at +1.25 eV."]}, "run_times": {"this_property": ["Our DFT code, r²SCAN single point with density of states (8 atoms, 384 k-points, 2,475-point k-mesh for the density of states, spin-polarised): 2.5 min on 16 vCPUs (Intel Xeon)."]}}